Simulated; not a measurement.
{"formula": "SrLaMnWO6", "space_group": "I-4", "property": "relaxed structure and formation energy", "method": {"name": "r²SCAN+U (U = 1.7 eV on Mn and 3 eV on W)", "program": "dft", "known_error": "On oxides and halides with a U in our tests, it missed measured formation enthalpies by 0.03 eV per atom and volumes by 1% on average. Its competing phases and elements may have used any of our builds. Put on one zero, their energies agreed within 0.13 meV per atom in nine of ten, but about one magnetic run in fifty ended in another state."}, "notes": ["A learned potential took the relaxation's first steps, and DFT finished it. No distortion of lower symmetry was looked for, except any that an order of spins or orbitals brings, so the crystal may be unstable against one.", "The values with spin–orbit coupling rest on a further run, with no atom moved and the spins started along c. All the others leave it out.", "The hull is built from a list of measured and predicted phases of these elements, in the same method. Most of those were relaxed by a learned potential and then loosely by DFT, which in a few left the potential's cell as it was.", "The energies of the metals with a U, and of O₂, F₂ and Cl₂, each have a shift that is fitted to measured formation enthalpies.", "A label such as O1 counts that element's sites, in the structure's order.", "The formation energy is relative to fcc Sr (ferromagnetic in r²SCAN, unlike the real metal; the moments lower that metal by about 8 meV per Sr atom), double hcp La, Mn's fitted energy, W's fitted energy and O₂'s fitted energy.", "Our list of phases has no other structure of this formula, so none was compared.", "The relaxed crystal is itself among the listed phases, one from the Materials Project.", "Its gap is called direct or indirect in the zone of the magnetic cell, which is twice as large as the crystal's primitive cell and folds its bands.", "The formation energy isn't corrected for spin–orbit coupling.", "The gap in r²SCAN+U may be too narrow, but a U on Mo or W can also open a gap in a crystal that is really a metal.", "The magnetic orders were compared without spin–orbit coupling, which is strong on W, and can change which is lowest.", "r²SCAN+U can choose the wrong magnetic order, or give one to a crystal that really has none."], "caution": "Some of these results are doubtful; see the notes after them.", "structure": {"cell": {"a": 5.733, "c": 8.002}, "sites": [["Sr", "2a", 0, 0, 0], ["La", "2b", 0, 0, 0.5], ["Mn", "2c", 0, 0.5, 0.25], ["W", "2d", 0, 0.5, 0.75], ["O", "4f", 0, 0.5, 0.5123], ["O", "8g", 0.1792, 0.1978, 0.7379]], "relaxed_in": "r²SCAN+U (U = 1.7 eV on Mn and 3 eV on W)", "before_relaxation": {"source": "a calculated one from the Materials Project", "space_group": "I-4", "cell": {"a": 5.795, "c": 8.099}, "sites": [["Sr", "2a", 0, 0, 0], ["La", "2b", 0, 0, 0.5], ["Mn", "2c", 0, 0.5, 0.25], ["W", "2d", 0, 0.5, 0.75], ["O", "4f", 0, 0.5, 0.5113], ["O", "8g", 0.1787, 0.1961, 0.7363]]}}, "values": {"formation_energy_eV_per_atom": -2.841, "energy_above_hull_meV_per_atom": 47, "band_gap_eV": 1.46, "gap_is_direct": true, "least_direct_gap_eV": 1.46, "density_g_per_cm3": 7.09, "volume_Å3_per_atom": 13.15, "magnetic_order": "antiferromagnetic", "kind_of_order_is_decided_in_this_method": true, "net_moment_μB_per_formula_unit": 0.0, "band_gap_with_spin_orbit_eV": 1.45, "dimensions_of_bonding": 3, "is_polar": false, "nearest_neighbours_Å": {"W–O": 1.9, "Mn–O": 2.1, "La–O": 2.44, "Sr–O": 2.6}, "neighbours": {"Sr": "12 O (4 at 2.60, 4 at 2.87 and 4 at 3.16 Å) [distorted SrO₁₂ cuboctahedron]", "La": "8 O (4 at 2.44 and 4 at 2.87 Å) [4 more O at 3.28 Å]", "Mn": "6 O (2 at 2.10 and 4 at 2.16 Å) [MnO₆ octahedron]", "W": "6 O (2 at 1.90 and 4 at 2.02 Å) [WO₆ octahedron]", "O1": "1 W at 1.90 Å, 1 Mn at 2.10 Å (W–O–Mn 180°), 2 Sr at 2.87 Å and 2 La at 2.87 Å", "O2": "1 W at 2.02 Å, 1 Mn at 2.16 Å (W–O–Mn 152°), 1 La at 2.44 Å and 2 Sr at 2.60 and 3.16 Å"}, "shortest_distances_of_other_pairs_Å": {"Sr–Mn": 3.5, "Sr–W": 3.5, "La–Mn": 3.5, "La–W": 3.5}, "lowest_mixture_of_other_formulas": [{"formula": "SrLa2WO7", "space_group": "P2_1/c", "share_of_atoms": 0.367, "formation_energy_eV_per_atom": -3.29, "structure_is_from": "the Materials Project"}, {"formula": "Sr2MnWO6", "space_group": "P2_1/c", "share_of_atoms": 0.333, "formation_energy_eV_per_atom": -2.785, "structure_is_from": "the Materials Project"}, {"formula": "La2WO6", "space_group": "P2_12_12_1", "share_of_atoms": 0.15, "formation_energy_eV_per_atom": -3.272, "structure_is_from": "the Materials Project"}, {"formula": "MnO", "space_group": "Fm-3m", "share_of_atoms": 0.133, "formation_energy_eV_per_atom": -1.97, "structure_is_from": "the Materials Project"}, {"formula": "W", "share_of_atoms": 0.017}], "energy_above_that_mixture_meV_per_atom": 47}, "notes_on_the_results": {"notes": ["Through its 12 O, Sr shares faces with 4 La, 4 Mn and 4 W, edges with 2 La, and corners with 12 Sr. Through its 8 O, La shares faces with 4 Sr, edges with 2 Sr, 4 Mn and 4 W, and corners with 4 La. Through its 6 O, Mn shares faces with 4 Sr, edges with 4 La, and corners with 6 W. Through its 6 O, W shares faces with 4 Sr, edges with 4 La, and corners with 6 Mn.", "The lowest calculated mixture of competing phases rests on the fitted energy of W, with which that metal's compounds are usually off by 0.1 eV for each of its atoms, and seldom by over 0.3. Alloys and other metal-rich compounds of W are left out in r²SCAN+U, and one of them might lower the mixture.", "Occupations of the d shells' natural orbitals, out of 1 for each spin, with U = 1.7 eV on Mn and 3 eV on W: Mn, majority 0.99 × 4, 0.98 and minority 0.10 × 2, 0.04, 0.03 × 2; W, majority 0.97, 0.39, 0.35, 0.30 × 2 and minority 0.36 × 2, 0.27 × 2, 0.24.", "The electrons with a U may settle in several states, and this is the lowest that a search found in this cell."]}, "run_times": {"relaxation_and_ground_state": ["r²SCAN+U single point, 11 runs (spin-polarised): from 11 s (10 atoms, 4×4×4 k-mesh, light settings) to 26 s (10 atoms, 7×7×7 k-mesh) on 4 vCPUs (AMD EPYC), summing to 2.9 min.", "r²SCAN+U single point, 3 runs (20 atoms, spin-polarised): from 13 s (32 k-points, light settings) to 17 s (150 k-points) on 16 vCPUs (AMD EPYC), summing to 44 s.", "r²SCAN+U search for the lowest filling of the orbitals, 2 runs (spin-polarised, light settings): 15 s (20 atoms, 18 k-points) and 76 s (10 atoms, 3×3×3 k-mesh) on 4 vCPUs (AMD EPYC).", "r²SCAN+U relaxation (10 atoms, 4×4×4 k-mesh, spin-polarised, 6 steps): 26 s on 4 vCPUs (AMD EPYC).", "r²SCAN+U single point with band energies, 2 runs (20 atoms, 150 k-points, spin-polarised): 23 s (bands at 28 k-points) and 36 s (bands at 53 k-points) on 16 vCPUs (AMD EPYC).", "r²SCAN+U single point with band energies (20 atoms, 36 k-points, bands at 11 k-points, spin-polarised): 34 s on 4 vCPUs (AMD EPYC).", "r²SCAN+U+SOC single point with band energies (20 atoms, 36 k-points, bands at 11 k-points): 75 s on 16 vCPUs (AMD EPYC).", "Together these used 69 vCPU-minutes."]}}